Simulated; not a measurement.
{"formula": "GdCu2ScO2Se2", "space_group": "P4mm", "property": "Bader charges", "method": {"name": "r²SCAN, with Bader's analysis of the density", "program": "our DFT code", "known_error": "In our tests on over 100 crystals, our DFT code's and VASP's mean charges of an element differed by 0.01 e in the median, and by about 0.3 e at most, in perchlorates, where our DFT code's match a calculation with all the electrons."}, "notes": ["Sites are numbered by element in the order of the structure's list, and are given only where an element's atoms differ by 0.05 e or more.", "A Bader charge is not an oxidation state: in a salt it's usually smaller, and in an alloy it also counts how the atoms share the space.", "Our own script averages the atoms' charges, and gives any maximum of the density on a bond between two like atoms of a non-metal or metalloid to those atoms.", "The remaining notes are on the crystal's structure and ground state.", "The gap in r²SCAN is typically 20 to 30% too narrow, by our tests.", "r²SCAN can choose the wrong magnetic order, or give one to a crystal that really has none."], "values": {"mean_charges_e": {"Gd": 2.03, "Cu": 0.35, "Sc": 2.05, "O": -1.35, "Se": -1.04}, "charges_of_unlike_sites_e": {"Se1": -0.99, "Se2": -1.09}, "mean_basin_volumes_Å3": {"Gd": 15.0, "Cu": 12.9, "Sc": 10.0, "O": 12.1, "Se": 25.6}}, "structure": {"cell": {"a": 3.797, "c": 8.742}, "sites": [["Gd", "1a", 0, 0, 0], ["Cu", "2c", 0.5, 0, 0.3726], ["Sc", "1b", 0.5, 0.5, 0.754], ["O", "2c", 0.5, 0, 0.8573], ["Se", "1a", 0, 0, 0.554], ["Se", "1b", 0.5, 0.5, 0.1822]], "relaxed_in": "r²SCAN", "starting_structure": "a calculated one from the Open Quantum Materials Database"}, "ground_state": {"method": "r²SCAN", "program": "our DFT code", "energy_above_hull_meV_per_atom": 57, "magnetic_order": "antiferromagnetic"}, "run_times": {"this_property": ["Our DFT code, r²SCAN single point with Bader charges (16 atoms, 150 k-points, spin-polarised): 1.9 min on 4 vCPUs (Intel Xeon)."]}}